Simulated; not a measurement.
{"series": "Ions by the loss of X from GeFX2, in the gas", "what_changes": "the ligand X", "about": "These values are gathered from the members' own records, and the series may have further members that aren't given here. A pair of members is compared in the methods that have both. The methods disagree on it if two put it in opposite orders, each by more than any stated margin, and it's otherwise too close to tell if one is within that margin. Signs are counted likewise. A percentage is null where the mean size is within the margin. Agreement between methods doesn't show that they're right.", "quantities": [{"quantity": "the threshold at 0 K of dissociative attachment, with the electron on what is lost, in eV", "methods_and_checks": ["A threshold is the least energy that an electron has to bring for the parts at rest, with no barrier or resonance calculated, and a negative one means that the step gives out energy. Single points in PySCF, in a triple-zeta basis with diffuse functions (quadruple zeta for CCSD(T)), on ωB97X-D3(BJ) structures, with a shared spin–orbit shift and, unless the value is vertical, zero-point energy. A member may never have been made. Each ion has the lowest form that any start reached. Other isomers weren't searched for, and may lie lower. Thresholds of attachment aren't checked against measurements."], "members": [{"member": "e⁻ + GeH2F → GeHF + H⁻ (X = H)", "ωB97M-V": 1.0, "PBE0-D3(BJ)": 1.28, "r²SCAN-D4": 1.31, "B2GP-PLYP-D3(BJ)": 1.3, "CCSD(T)": 1.12}, {"member": "e⁻ + GeMe2F → GeMeF + CH3⁻ (X = Me)", "ωB97M-V": 1.53, "PBE0-D3(BJ)": 1.78, "r²SCAN-D4": 1.77, "B2GP-PLYP-D3(BJ)": 1.68, "CCSD(T)": 1.57}, {"member": "e⁻ + GeFCl2 → GeFCl + Cl⁻ (X = Cl)", "ωB97M-V": -1.84, "PBE0-D3(BJ)": -1.61, "r²SCAN-D4": -1.56, "B2GP-PLYP-D3(BJ)": -1.73, "CCSD(T)": -1.78}, {"member": "e⁻ + GeFBr2 → GeFBr + Br⁻ (X = Br)", "ωB97M-V": -2.03, "PBE0-D3(BJ)": -1.81, "r²SCAN-D4": -1.76, "B2GP-PLYP-D3(BJ)": -1.91, "CCSD(T)": -2.0}, {"member": "e⁻ + GeFI2 → GeFI + I⁻ (X = I)", "ωB97M-V": -2.21, "PBE0-D3(BJ)": -1.96, "r²SCAN-D4": -1.95, "B2GP-PLYP-D3(BJ)": -2.02, "CCSD(T)": -2.17}, {"member": "e⁻ + GeF(NH2)2 → GeF(NH2) + NH2⁻ (X = NH2, amido)", "ωB97M-V": 0.63, "PBE0-D3(BJ)": 0.87, "r²SCAN-D4": 0.86, "B2GP-PLYP-D3(BJ)": 0.71, "CCSD(T)": 0.64}, {"member": "e⁻ + GeF(OH)2 → GeF(OH) + OH⁻ (X = OH, hydroxo)", "ωB97M-V": 0.18, "PBE0-D3(BJ)": 0.41, "r²SCAN-D4": 0.48, "B2GP-PLYP-D3(BJ)": 0.24, "CCSD(T)": 0.21}], "agreement": {"margin": 0.05, "all methods": {"on_each_member's_sign": {"agree": 7, "disagree": 0}, "on_each_pair's_order": {"agree": 21, "disagree": 0}}, "PBE0-D3(BJ) against ωB97M-V": {"on_each_member's_sign": {"agree": 7, "disagree": 0}, "on_each_pair's_order": {"agree": 21, "disagree": 0}, "mean_difference": 0.243, "mean_absolute_difference_as_percent_of_the_mean_size": 18.0, "mean_absolute_difference_in_changes_between_members_as_percent_of_their_mean_size": 1.2}, "r²SCAN-D4 against ωB97M-V": {"on_each_member's_sign": {"agree": 7, "disagree": 0}, "on_each_pair's_order": {"agree": 21, "disagree": 0}, "mean_difference": 0.27, "mean_absolute_difference_as_percent_of_the_mean_size": 20.1, "mean_absolute_difference_in_changes_between_members_as_percent_of_their_mean_size": 1.9}, "B2GP-PLYP-D3(BJ) against ωB97M-V": {"on_each_member's_sign": {"agree": 7, "disagree": 0}, "on_each_pair's_order": {"agree": 21, "disagree": 0}, "mean_difference": 0.144, "mean_absolute_difference_as_percent_of_the_mean_size": 10.7, "mean_absolute_difference_in_changes_between_members_as_percent_of_their_mean_size": 5.0}, "CCSD(T) against ωB97M-V": {"on_each_member's_sign": {"agree": 7, "disagree": 0}, "on_each_pair's_order": {"agree": 21, "disagree": 0}, "mean_difference": 0.0471, "mean_absolute_difference_as_percent_of_the_mean_size": 3.5, "mean_absolute_difference_in_changes_between_members_as_percent_of_their_mean_size": 2.0}}}, {"quantity": "the threshold at 0 K of dissociative ionisation, in eV", "methods_and_checks": ["A threshold is the least energy that an electron has to bring for the parts at rest, with no barrier or resonance calculated, and a negative one means that the step gives out energy. Single points in PySCF, in a triple-zeta basis with diffuse functions (quadruple zeta for CCSD(T)), on ωB97X-D3(BJ) structures, with a shared spin–orbit shift and, unless the value is vertical, zero-point energy. A member may never have been made. Each ion has the lowest form that any start reached. Other isomers weren't searched for, and may lie lower. The check that follows covers only the members that are marked as within it. On 16 measured thresholds of dissociative ionisation (of halomethanes, three hydrides and three carbonyls), ωB97M-V is off by a mean of 0.25 eV (2.1%), which passes the limit of 3% that was set beforehand, as do its trends."], "members": [{"member": "e⁻ + GeH2F → GeHF⁺ + H + 2 e⁻ (X = H)", "ωB97M-V": 11.5, "PBE0-D3(BJ)": 11.52, "r²SCAN-D4": 11.6, "B2GP-PLYP-D3(BJ)": 11.49, "CCSD(T)": 11.65}, {"member": "e⁻ + GeMe2F → GeMeF⁺ + CH3 + 2 e⁻ (X = Me)", "ωB97M-V": 10.6, "PBE0-D3(BJ)": 10.63, "r²SCAN-D4": 10.52, "B2GP-PLYP-D3(BJ)": 10.61, "CCSD(T)": 10.73}, {"member": "e⁻ + GeFCl2 → GeFCl⁺ + Cl + 2 e⁻ (X = Cl)", "ωB97M-V": 12.47, "PBE0-D3(BJ)": 12.53, "r²SCAN-D4": 12.6, "B2GP-PLYP-D3(BJ)": 12.46, "CCSD(T)": 12.51}, {"member": "e⁻ + GeFBr2 → GeFBr⁺ + Br + 2 e⁻ (X = Br)", "ωB97M-V": 11.55, "PBE0-D3(BJ)": 11.73, "r²SCAN-D4": 11.81, "B2GP-PLYP-D3(BJ)": 11.65, "CCSD(T)": 11.66}, {"member": "e⁻ + GeFI2 → GeFI⁺ + I + 2 e⁻ (X = I)", "ωB97M-V": 9.99, "PBE0-D3(BJ)": 10.39, "r²SCAN-D4": 10.49, "B2GP-PLYP-D3(BJ)": 10.23, "CCSD(T)": 10.14}, {"member": "e⁻ + GeF(NH2)2 → GeF(NH2)⁺ + NH2 + 2 e⁻ (X = NH2, amido)", "ωB97M-V": 10.92, "PBE0-D3(BJ)": 10.98, "r²SCAN-D4": 10.97, "B2GP-PLYP-D3(BJ)": 11.0, "CCSD(T)": 11.09}, {"member": "e⁻ + GeF(OH)2 → GeF(OH)⁺ + OH + 2 e⁻ (X = OH, hydroxo)", "ωB97M-V": 12.47, "PBE0-D3(BJ)": 12.45, "r²SCAN-D4": 12.49, "B2GP-PLYP-D3(BJ)": 12.54, "CCSD(T)": 12.63}], "agreement": {"margin": 0.05, "all methods": {"on_each_member's_sign": {"agree": 7, "disagree": 0}, "on_each_pair's_order": {"agree": 18, "disagree": 1, "too_close_to_tell": 2}}, "PBE0-D3(BJ) against ωB97M-V": {"on_each_member's_sign": {"agree": 7, "disagree": 0}, "on_each_pair's_order": {"agree": 19, "disagree": 0, "too_close_to_tell": 2}, "mean_difference": 0.104, "mean_absolute_difference_as_percent_of_the_mean_size": 1.0, "mean_absolute_difference_in_changes_between_members_as_percent_of_their_mean_size": 13.6}, "r²SCAN-D4 against ωB97M-V": {"on_each_member's_sign": {"agree": 7, "disagree": 0}, "on_each_pair's_order": {"agree": 18, "disagree": 0, "too_close_to_tell": 3}, "mean_difference": 0.14, "mean_absolute_difference_as_percent_of_the_mean_size": 1.4, "mean_absolute_difference_in_changes_between_members_as_percent_of_their_mean_size": 19.5}, "B2GP-PLYP-D3(BJ) against ωB97M-V": {"on_each_member's_sign": {"agree": 7, "disagree": 0}, "on_each_pair's_order": {"agree": 19, "disagree": 0, "too_close_to_tell": 2}, "mean_difference": 0.0686, "mean_absolute_difference_as_percent_of_the_mean_size": 0.7, "mean_absolute_difference_in_changes_between_members_as_percent_of_their_mean_size": 8.8}, "CCSD(T) against ωB97M-V": {"on_each_member's_sign": {"agree": 7, "disagree": 0}, "on_each_pair's_order": {"agree": 19, "disagree": 0, "too_close_to_tell": 2}, "mean_difference": 0.13, "mean_absolute_difference_as_percent_of_the_mean_size": 1.1, "mean_absolute_difference_in_changes_between_members_as_percent_of_their_mean_size": 4.3}}}, {"quantity": "the threshold at 0 K of dissociative attachment, with the electron on what remains, in eV", "methods_and_checks": ["A threshold is the least energy that an electron has to bring for the parts at rest, with no barrier or resonance calculated, and a negative one means that the step gives out energy. Single points in PySCF, in a triple-zeta basis with diffuse functions (quadruple zeta for CCSD(T)), on ωB97X-D3(BJ) structures, with a shared spin–orbit shift and, unless the value is vertical, zero-point energy. A member may never have been made. Each ion has the lowest form that any start reached. Other isomers weren't searched for, and may lie lower. Thresholds of attachment aren't checked against measurements."], "members": [{"member": "e⁻ + GeH2F → GeHF⁻ + H (X = H)", "ωB97M-V": 0.88, "PBE0-D3(BJ)": 0.84, "r²SCAN-D4": 0.88, "B2GP-PLYP-D3(BJ)": 0.91, "CCSD(T)": 0.93}, {"member": "e⁻ + GeMe2F → GeMeF⁻ + CH3 (X = Me)", "ωB97M-V": 1.0, "PBE0-D3(BJ)": 1.01, "r²SCAN-D4": 0.87, "B2GP-PLYP-D3(BJ)": 1.02, "CCSD(T)": 1.0}, {"member": "e⁻ + GeFCl2 → GeFCl⁻ + Cl (X = Cl)", "ωB97M-V": 0.65, "PBE0-D3(BJ)": 0.73, "r²SCAN-D4": 0.8, "B2GP-PLYP-D3(BJ)": 0.68, "CCSD(T)": 0.65}, {"member": "e⁻ + GeFBr2 → GeFBr⁻ + Br (X = Br)", "ωB97M-V": -0.02, "PBE0-D3(BJ)": 0.17, "r²SCAN-D4": 0.24, "B2GP-PLYP-D3(BJ)": 0.12, "CCSD(T)": 0.02}, {"member": "e⁻ + GeFI2 → GeFI⁻ + I (X = I)", "ωB97M-V": -0.69, "PBE0-D3(BJ)": -0.45, "r²SCAN-D4": -0.43, "B2GP-PLYP-D3(BJ)": -0.48, "CCSD(T)": -0.63}, {"member": "e⁻ + GeF(NH2)2 → GeF(NH2)⁻ + NH2 (X = NH2, amido)", "ωB97M-V": 1.21, "PBE0-D3(BJ)": 1.22, "r²SCAN-D4": 1.18, "B2GP-PLYP-D3(BJ)": 1.27, "CCSD(T)": 1.25}, {"member": "e⁻ + GeF(OH)2 → GeF(OH)⁻ + OH (X = OH, hydroxo)", "ωB97M-V": 1.53, "PBE0-D3(BJ)": 1.53, "r²SCAN-D4": 1.59, "B2GP-PLYP-D3(BJ)": 1.62, "CCSD(T)": 1.63}], "agreement": {"margin": 0.05, "all methods": {"on_each_member's_sign": {"agree": 6, "disagree": 0, "too_close_to_tell": 1}, "on_each_pair's_order": {"agree": 20, "disagree": 0, "too_close_to_tell": 1}}, "PBE0-D3(BJ) against ωB97M-V": {"on_each_member's_sign": {"agree": 6, "disagree": 0, "too_close_to_tell": 1}, "on_each_pair's_order": {"agree": 21, "disagree": 0}, "mean_difference": 0.07, "mean_absolute_difference_as_percent_of_the_mean_size": 9.5, "mean_absolute_difference_in_changes_between_members_as_percent_of_their_mean_size": 13.6}, "r²SCAN-D4 against ωB97M-V": {"on_each_member's_sign": {"agree": 6, "disagree": 0, "too_close_to_tell": 1}, "on_each_pair's_order": {"agree": 20, "disagree": 0, "too_close_to_tell": 1}, "mean_difference": 0.0814, "mean_absolute_difference_as_percent_of_the_mean_size": 14.9, "mean_absolute_difference_in_changes_between_members_as_percent_of_their_mean_size": 20.1}, "B2GP-PLYP-D3(BJ) against ωB97M-V": {"on_each_member's_sign": {"agree": 6, "disagree": 0, "too_close_to_tell": 1}, "on_each_pair's_order": {"agree": 21, "disagree": 0}, "mean_difference": 0.0829, "mean_absolute_difference_as_percent_of_the_mean_size": 9.7, "mean_absolute_difference_in_changes_between_members_as_percent_of_their_mean_size": 9.0}, "CCSD(T) against ωB97M-V": {"on_each_member's_sign": {"agree": 6, "disagree": 0, "too_close_to_tell": 1}, "on_each_pair's_order": {"agree": 21, "disagree": 0}, "mean_difference": 0.0414, "mean_absolute_difference_as_percent_of_the_mean_size": 4.8, "mean_absolute_difference_in_changes_between_members_as_percent_of_their_mean_size": 4.5}}}]}